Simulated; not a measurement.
{"formula": "SrCa7Mn6Ti2O24", "space_group": "Amm2", "property": "relaxed structure and formation energy", "method": {"name": "r²SCAN+U (U = 1.7 eV on Mn and 1.4 eV on Ti)", "program": "dft", "known_error": "On oxides and halides with a U in our tests, it missed measured formation enthalpies by 0.03 eV per atom and volumes by 1% on average. Its competing phases and elements may have used any of our builds. Put on one zero, their energies agreed within 0.13 meV per atom in nine of ten, but about one magnetic run in fifty ended in another state."}, "notes": ["A learned potential took the relaxation's first steps, and DFT finished it. No distortion of lower symmetry was looked for, except any that an order of spins or orbitals brings, so the crystal may be unstable against one.", "The hull is built from a list of measured and predicted phases of these elements, in the same method. Most of those were relaxed by a learned potential and then loosely by DFT, which in a few left the potential's cell as it was.", "The energies of the metals with a U, and of O₂, F₂ and Cl₂, each have a shift that is fitted to measured formation enthalpies.", "A label such as Ca1 counts that element's sites, in the structure's order.", "The formation energy is relative to fcc Sr (ferromagnetic in r²SCAN, unlike the real metal; the moments lower that metal by about 8 meV per Sr atom), fcc Ca, Mn's fitted energy, Ti's fitted energy and O₂'s fitted energy.", "In our tests on oxides, the gap in r²SCAN with a U missed measured ones by 0.5 eV on average, and was about as often too wide as too narrow.", "r²SCAN+U can choose the wrong magnetic order, or give one to a crystal that really has none."], "caution": "Some of these results are doubtful; see the notes after them.", "values": {"formation_energy_eV_per_atom": -2.758, "energy_above_hull_meV_per_atom": 23, "band_gap_eV": 1.17, "density_g_per_cm3": 4.6, "volume_Å3_per_atom": 10.63, "magnetic_order": "antiferromagnetic", "kind_of_order_is_decided_in_this_method": true, "net_moment_μB_per_formula_unit": 0.0, "dimensions_of_bonding": 3, "is_polar": true, "nearest_neighbours_Å": {"Mn–O": 1.87, "Ti–O": 1.91, "Ca–O": 2.31, "Sr–O": 2.4}, "neighbours": {"Sr": "11 O at 2.40 to 2.83 Å [1 more O at 3.13 Å]", "Ca1, Ca2 and Ca4": "12 O at 2.33 to 3.03 Å [distorted CaO₁₂ cuboctahedron]", "Ca3": "11 O (5 at 2.31 to 2.41 and 6 at 2.76 to 2.84 Å) [1 more O at 3.10 Å]", "Ca5": "11 O at 2.31 to 2.87 Å [1 more O at 3.04 Å]", "Mn1 and Mn2": "6 O at 1.87 to 1.93 Å [MnO₆ octahedron]", "Ti": "6 O (1 at 1.91, 1 at 1.92 and 4 at 1.95 Å) [TiO₆ octahedron]", "O1 and O3": "2 Ti at 1.91 to 1.92 Å (154 to 156° apart) and 3 Ca (1 at 2.33 to 2.34 and 2 at 2.72 to 2.75 Å)", "O2": "2 Mn at 1.90 Å (164° apart), 1 Sr at 2.40 Å and 3 Ca (2 at 2.62 and 1 at 2.85 Å)", "O4 and O6": "2 Mn at 1.89 to 1.90 Å (155 to 159° apart) and 3 Ca (1 at 2.31 and 2 at 2.62 to 2.76 Å)", "O5": "2 Mn at 1.93 Å (155° apart), 2 Ca at 2.33 and 2.62 Å and 1 Sr at 2.76 Å", "O7": "2 Mn at 1.91 and 1.92 Å (165° apart), 3 Ca (2 at 2.43 and 1 at 2.85 Å) and 1 Sr at 2.83 Å", "O8": "1 Mn at 1.89 Å, 1 Ti at 1.95 Å (Mn–O–Ti 162°), 3 Ca (1 at 2.42, 1 at 2.87 and 1 at 2.94 Å) and 1 Sr at 2.52 Å", "O9": "1 Mn at 1.87 Å, 1 Ti at 1.95 Å (Mn–O–Ti 160°) and 4 Ca (2 at 2.41 to 2.42 and 2 at 2.93 to 2.97 Å)", "O10": "2 Mn at 1.89 Å (163° apart) and 4 Ca (2 at 2.42 to 2.43 and 2 at 2.84 to 2.87 Å)"}, "shortest_distances_of_other_pairs_Å": {"Ca–Mn": 3.19, "Ca–Ti": 3.25, "Sr–Mn": 3.26, "Sr–Ti": 3.3, "Ca–Ca": 3.64, "Mn–Mn": 3.72, "Ti–Ti": 3.72, "Sr–Ca": 3.74, "Mn–Ti": 3.76}, "lowest_mixture_of_other_formulas": [{"formula": "Ca2Mn3O8", "space_group": "C2/m", "share_of_atoms": 0.46, "formation_energy_eV_per_atom": -2.432, "structure_is_from": "the Materials Project"}, {"formula": "Ca2MnO4", "space_group": "I4_1/acd", "share_of_atoms": 0.248, "formation_energy_eV_per_atom": -2.784, "structure_is_from": "the Materials Project"}, {"formula": "CaTiO3", "space_group": "Pnma", "share_of_atoms": 0.167, "formation_energy_eV_per_atom": -3.455, "structure_is_from": "the Materials Project"}, {"formula": "Sr3MnTi2O9", "space_group": "P-3m1", "share_of_atoms": 0.125, "formation_energy_eV_per_atom": -3.16, "structure_is_from": "Alexandria"}], "energy_above_that_mixture_meV_per_atom": 23}, "structure": {"cell": {"a": 7.475, "b": 10.617, "c": 10.713}, "sites": [["Sr", "2a", 0, 0, -0.003], ["Ca", "2a", 0, 0, 0.5073], ["Ca", "2b", 0.5, 0, -0.0067], ["Ca", "2b", 0.5, 0, 0.4998], ["Ca", "4d", 0, 0.2448, 0.7447], ["Ca", "4e", 0.5, 0.2475, 0.7545], ["Mn", "4c", 0.2515, 0, 0.7483], ["Mn", "8f", 0.2514, 0.249, 0.5003], ["Ti", "4c", 0.2509, 0, 0.251], ["O", "2a", 0, 0, 0.289], ["O", "2a", 0, 0, 0.7734], ["O", "2b", 0.5, 0, 0.2108], ["O", "2b", 0.5, 0, 0.7155], ["O", "4d", 0, 0.2424, 0.4617], ["O", "4e", 0.5, 0.2426, 1.0386], ["O", "8f", 0.2859, 0.1244, 0.8744], ["O", "8f", 0.2112, 0.1305, 0.1265], ["O", "8f", 0.296, 0.1269, 0.3787], ["O", "8f", 0.2149, 0.124, 0.624]], "relaxed_in": "r²SCAN+U (U = 1.7 eV on Mn and 1.4 eV on Ti)", "before_relaxation": {"source": "a calculated one from the Alexandria database", "space_group": "Amm2", "cell": {"a": 7.626, "b": 10.841, "c": 10.859}, "sites": [["Sr", "2a", 0, 0, 0], ["Ca", "2a", 0, 0, 0.491], ["Ca", "2b", 0.5, 0, 0.0098], ["Ca", "2b", 0.5, 0, 0.5004], ["Ca", "4d", 0, 0.2443, 0.7407], ["Ca", "4e", 0.5, 0.2428, 0.7593], ["Mn", "4c", 0.2515, 0, 0.7488], ["Mn", "8f", 0.252, 0.2489, 0.5003], ["Ti", "4c", 0.2519, 0, 0.2515], ["O", "2a", 0, 0, 0.2721], ["O", "2a", 0, 0, 0.7063], ["O", "2b", 0.5, 0, 0.2261], ["O", "2b", 0.5, 0, 0.7945], ["O", "4d", 0, 0.2137, 0.515], ["O", "4e", 0.5, 0.2125, 0.9841], ["O", "8f", 0.2054, 0.1317, 0.8676], ["O", "8f", 0.2288, 0.1288, 0.1248], ["O", "8f", 0.2779, 0.125, 0.3784], ["O", "8f", 0.3035, 0.1264, 0.6262]]}}, "notes_on_the_results": {"notes": ["The crystal's relaxation moved far from the starting structure.", "Through its 11 O, Sr shares faces with 6 Ca and 6 Mn, edges with 2 Ti, and corners with 11 Ca. Through its 11 to 12 O, each Ca shares faces with 0 to 2 Sr, 4 to 6 Ca, 4 to 6 Mn and 0 to 2 Ti, edges with 0 to 2 Ca, 0 to 2 Mn and 0 to 2 Ti, and corners with 0 to 4 Sr and 6 to 12 Ca. Through its 6 O, Mn1 shares faces with 1 Sr and 7 Ca, and corners with 6 Mn (Mn–O–Mn 159 to 165°). Through its 6 O, Mn2 shares faces with 1 Sr and 6 Ca, an edge with 1 Ca, and corners with 4 Mn (Mn–O–Mn 155 to 165°) and 2 Ti. Through its 6 O, Ti shares faces with 6 Ca, edges with 1 Sr and 1 Ca, and corners with 4 Mn and 2 Ti (Ti–O–Ti 154 to 156°).", "No other structure of this formula was found to lie lower.", "Occupations of the d shells' natural orbitals, out of 1 for each spin, with U = 1.7 eV on Mn and 1.4 eV on Ti: Mn1, majority 0.99 × 3, 0.46 × 2 and minority 0.31 × 2, 0.16 × 3; Mn2, majority 0.99 × 3, 0.47, 0.46 and minority 0.33, 0.31, 0.15 × 2, 0.14; Ti, 0.30, 0.28, 0.19 × 2, 0.18 in both spins.", "Whether the band gap is direct is left open, since the calculated cell is nearly 4 copies of a smaller one, whose bands it folds together."]}, "run_times": {"relaxation_and_ground_state": ["The learned potential PET-OMat, first guess at the structure, which DFT may not use (40 atoms): 10 s on 4 vCPUs (AMD EPYC).", "r²SCAN+U single point, 56 runs (spin-polarised): from 19 s (40 atoms, 3×3×3 k-mesh) to 1.9 min (40 atoms, 96 k-points) on 16 vCPUs, summing to 48 min.", "r²SCAN+U single point (40 atoms, 48 k-points, light settings): 74 s on 4 vCPUs (Intel Xeon).", "r²SCAN+U search for the lowest filling of the orbitals (40 atoms, 8 k-points, spin-polarised, light settings): 8.4 min on 4 vCPUs (Intel Xeon).", "r²SCAN+U relaxation, 5 runs (spin-polarised): from 54 s (40 atoms, 3×3×3 k-mesh, 10 steps) to 2.3 min (40 atoms, 48 k-points, 5 steps) on 16 vCPUs, summing to 7.5 min.", "r²SCAN+U single point with band energies, 2 runs (40 atoms, 96 k-points, spin-polarised): 79 s (bands at 44 k-points) and 1.7 min (bands at 10 k-points) on 16 vCPUs.", "Together these used 16 vCPU-hours."]}}